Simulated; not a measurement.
{"material": "amorphous GeO₂ on Si", "family": "amorphous insulators on silicon, germanium and other cubic channels", "design": {"channel": "Si", "host": "Ge", "guest": null, "share": 0.5, "nitrogen": 0}, "what": "one periodic stack of amorphous GeO₂ and Si(001), with two interfaces", "formula": "Ge42O100Si88", "method": "A stack is periodic, with two abrupt interfaces on Si(001), and has no native oxide, interlayer, hydrogen or fixed charge. The insulator has just enough extra anions to take the electrons of the faces' cut bonds. The insulator was melted and quenched between the faces by the learned potential PET-MAD, with every mass set to 25 u, under restraints that keep the channel whole, its back bonds free of anions, the anions apart and the film unpolarised. Then r²SCAN relaxed it for up to about eight steps at one k-point, with the channel's inner planes held, and lined up the two sides by the potentials at their atoms. The insulator's edges are medians over 6 cells of the glass alone, which PET-MAD quenched and r²SCAN relaxed. They are from PBE0 with 1/ε∞ of exact exchange, in one snapshot of PET-MAD's zero-point and 300 K vibrations. The channel's edges are HSE06's at r²SCAN's lattice, with the valence edge raised as spin–orbit coupling raises r²SCAN's. The code is our DFT code, but for the channel's lattice and spin–orbit shift and the glass's ε∞, which are VASP's.", "check_against_measurements": {"summary": "This method failed its check, against internal photoemission from one group on 12 channels and photoemission from seven groups on silicon. Between channels, a change in the insulator's conduction edge over the channel's valence edge was 0.68 eV off (root mean square), where 0.5 was allowed and predicting no change gives 0.70. A change of insulator was 0.69 eV off for electrons, against 0.64, and 0.87 for holes, against 0.92. Without silica, both were about twice as far off as predicting no change. Against internal photoemission, the conduction edges of insulators other than silica lay 0.5 eV too low on silicon, on average, and 0.5 eV too high on germanium. Barriers for holes were 0.7 eV too high on average, and Al₂O₃'s and HfO₂'s on silicon 0.9 to 2.3 eV too high. Nine of the alloy channels weren't compared, SiGe among them. The channel's gap, which the barrier for electrons subtracts, is unchecked, as are the density, the permittivity and the bonds.", "properties": {}}, "caveats": ["The potential feels no long-range field, and it sets where the ions near the interface end up, and so the interface's dipole. Melting eight pairs again in r²SCAN moved their mean barriers by up to 0.7 eV, and the standard errors leave that out.", "A stack has a gap if r²SCAN gives it over 0.3 eV at its one k-point. The others are averaged in, and the mean is unsound if they are the majority.", "By our own rule, a cell is partly crystallised if its cations' strongest Bragg peak is over half a perfect crystal's. Glassy ones have 0.15 to 0.4 of it, and some lie between.", "The hybrid's gaps of these glasses can miss those of real films by about 2 eV either way. Silica's is 9.9 eV against a measured 8.9 (Afanas'ev and Stesmans, 2000)."], "this_stack": {"electron_barrier_ev": null, "hole_barrier_ev": null, "r2scan_gap_at_one_k_point_ev": 0.062}, "mean_of_all_stacks": {"electron_barrier_ev": null, "hole_barrier_ev": null, "percent_with_a_gap": 20.0}, "partly_crystallised": false, "strongest_bragg_peak_of_the_cations": 0.234, "mean_atom_of_the_channel_faces": {"bonds_to_insulator_anions": 2.062, "bonds_to_insulator_cations": 0.0, "bonds_along_the_face": 0.0, "share_with_under_four_bonds": 0.0}, "largest_force_left_ev_angstrom": 0.153, "quench_ps": 13.8, "structure_from_learned_potential": {"lattice_angstrom": [[10.88, 0.0, 0.0], [0.0, 10.88, 0.0], [0.0, 0.0, 34.344]], "sites_fractional": [["Si", 0.9786, 0.9676, 0.3955], ["Si", 0.2782, 0.2794, 0.3901], ["Si", 0.0211, 0.5401, 0.3965], ["Si", 0.2376, 0.7398, 0.3937], ["Si", 0.516, 0.0305, 0.3938], ["Si", 0.736, 0.2242, 0.3967], ["Si", 0.4939, 0.4791, 0.3925], ["Si", 0.7681, 0.7589, 0.4011], ["Si", 0.1211, 0.3838, 0.3574], ["Si", 0.3793, 0.1321, 0.3522], ["Si", 0.1257, 0.8751, 0.3543], ["Si", 0.3829, 0.6282, 0.3566], ["Si", 0.6344, 0.3696, 0.3552], ["Si", 0.877, 0.1184, 0.357], ["Si", 0.6258, 0.8729, 0.3603], ["Si", 0.8733, 0.6308, 0.3557], ["Si", 0.0002, 0.2506, 0.3185], ["Si", 0.2508, 0.0023, 0.3164], ["Si", 0.9998, 0.7507, 0.3156], ["Si", 0.2512, 0.5042, 0.3172], ["Si", 0.5059, 0.2539, 0.3145], ["Si", 0.7481, 0.9966, 0.3177], ["Si", 0.5041, 0.7539, 0.3176], ["Si", 0.7533, 0.5012, 0.317], ["Si", 0.125, 0.125, 0.2772], ["Si", 0.375, 0.375, 0.2772], ["Si", 0.125, 0.625, 0.2772], ["Si", 0.375, 0.875, 0.2772], ["Si", 0.625, 0.125, 0.2772], ["Si", 0.875, 0.375, 0.2772], ["Si", 0.625, 0.625, 0.2772], ["Si", 0.875, 0.875, 0.2772], ["Si", 0.0, 0.0, 0.2376], ["Si", 0.25, 0.25, 0.2376], ["Si", 0.0, 0.5, 0.2376], ["Si", 0.25, 0.75, 0.2376], ["Si", 0.5, 0.0, 0.2376], ["Si", 0.75, 0.25, 0.2376], ["Si", 0.5, 0.5, 0.2376], ["Si", 0.75, 0.75, 0.2376], ["Si", 0.125, 0.375, 0.198], ["Si", 0.375, 0.125, 0.198], ["Si", 0.125, 0.875, 0.198], ["Si", 0.375, 0.625, 0.198], ["Si", 0.625, 0.375, 0.198], ["Si", 0.875, 0.125, 0.198], ["Si", 0.625, 0.875, 0.198], ["Si", 0.875, 0.625, 0.198], ["Si", 0.0, 0.25, 0.1584], ["Si", 0.25, 0.0, 0.1584], ["Si", 0.0, 0.75, 0.1584], ["Si", 0.25, 0.5, 0.1584], ["Si", 0.5, 0.25, 0.1584], ["Si", 0.75, 0.0, 0.1584], ["Si", 0.5, 0.75, 0.1584], ["Si", 0.75, 0.5, 0.1584], ["Si", 0.125, 0.125, 0.1188], ["Si", 0.375, 0.375, 0.1188], ["Si", 0.125, 0.625, 0.1188], ["Si", 0.375, 0.875, 0.1188], ["Si", 0.625, 0.125, 0.1188], ["Si", 0.875, 0.375, 0.1188], ["Si", 0.625, 0.625, 0.1188], ["Si", 0.875, 0.875, 0.1188], ["Si", 0.0013, 0.0016, 0.0788], ["Si", 0.2468, 0.2511, 0.0792], ["Si", 0.0035, 0.4987, 0.0792], ["Si", 0.2509, 0.7459, 0.0787], ["Si", 0.5009, 0.0013, 0.0781], ["Si", 0.7424, 0.2526, 0.0768], ["Si", 0.5036, 0.4971, 0.0762], ["Si", 0.7467, 0.7498, 0.079], ["Si", 0.1232, 0.372, 0.0379], ["Si", 0.3646, 0.1207, 0.0415], ["Si", 0.1266, 0.8727, 0.0396], ["Si", 0.3747, 0.6207, 0.0375], ["Si", 0.621, 0.3727, 0.0307], ["Si", 0.8716, 0.1264, 0.04], ["Si", 0.6249, 0.8747, 0.0378], ["Si", 0.8749, 0.6223, 0.0415], ["Si", 0.9684, 0.2738, 0.9998], ["Si", 0.2607, 0.9864, 0.9994], ["Si", 0.9792, 0.7635, 0.0025], ["Si", 0.2735, 0.468, 0.9985], ["Si", 0.5002, 0.2944, 0.9741], ["Si", 0.7766, 0.9771, 0.0003], ["Si", 0.471, 0.7775, 0.9999], ["Si", 0.7769, 0.4923, 0.9962], ["O", 0.0328, 0.307, 0.4686], ["Ge", 0.1864, 0.2594, 0.4758], ["Ge", 0.1597, 0.4545, 0.5497], ["Ge", 0.5597, 0.8489, 0.7106], ["O", 0.6436, 0.6451, 0.5138], ["O", 0.1763, 0.1526, 0.7502], ["O", 0.2654, 0.2721, 0.6165], ["O", 0.0146, 0.5535, 0.8158], ["Ge", 0.4406, 0.9953, 0.5402], ["Ge", 0.0478, 0.875, 0.5619], ["O", 0.8547, 0.4245, 0.5019], ["O", 0.8296, 0.3698, 0.6337], ["O", 0.7361, 0.8138, 0.9239], ["O", 0.3098, 0.359, 0.4812], ["O", 0.0134, 0.6998, 0.9602], ["Ge", 0.3956, 0.7939, 0.9201], ["O", 0.7478, 0.2196, 0.5172], ["O", 0.7599, 0.0574, 0.7877], ["O", 0.211, 0.5322, 0.9607], ["O", 0.296, 0.6212, 0.7059], ["O", 0.9245, 0.1131, 0.497], ["O", 0.554, 0.3605, 0.9343], ["O", 0.4329, 0.9987, 0.4314], ["O", 0.3121, 0.3673, 0.6865], ["O", 0.4925, 0.1476, 0.9619], ["O", 0.5639, 0.3879, 0.5072], ["Ge", 0.5765, 0.5822, 0.7556], ["O", 0.7442, 0.5702, 0.9572], ["O", 0.872, 0.1912, 0.8537], ["Ge", 0.1573, 0.5594, 0.7951], ["O", 0.0952, 0.2157, 0.6721], ["O", 0.0097, 0.0405, 0.8071], ["Ge", 0.7855, 0.9645, 0.9105], ["O", 0.458, 0.8791, 0.6716], ["Ge", 0.6507, 0.5133, 0.8445], ["O", 0.095, 0.2882, 0.8221], ["Ge", 0.0642, 0.1786, 0.7871], ["O", 0.1155, 0.1544, 0.8909], ["O", 0.1908, 0.108, 0.4946], ["O", 0.879, 0.8695, 0.9934], ["O", 0.6195, 0.2303, 0.7442], ["O", 0.9184, 0.2553, 0.5684], ["O", 0.527, 0.8925, 0.5682], ["O", 0.3635, 0.9036, 0.5061], ["O", 0.9572, 0.5381, 0.4387], ["O", 0.3763, 0.893, 0.991], ["Ge", 0.5982, 0.362, 0.7185], ["Ge", 0.7583, 0.6605, 0.9152], ["O", 0.3108, 0.5062, 0.5522], ["O", 0.3967, 0.6952, 0.8793], ["O", 0.0093, 0.9956, 0.7104], ["Ge", 0.4735, 0.3411, 0.89], ["O", 0.4267, 0.296, 0.553], ["O", 0.5924, 0.5999, 0.8044], ["O", 0.4656, 0.4547, 0.7396], ["O", 0.824, 0.93, 0.8586], ["Ge", 0.8606, 0.0493, 0.8283], ["O", 0.9874, 0.027, 0.5679], ["Ge", 0.8639, 0.1141, 0.5479], ["O", 0.5302, 0.1072, 0.5172], ["O", 0.1839, 0.4502, 0.7568], ["O", 0.3399, 0.4295, 0.8925], ["O", 0.8957, 0.6369, 0.8888], ["Ge", 0.9319, 0.5157, 0.8579], ["Ge", 0.9617, 0.5374, 0.4894], ["O", 0.1374, 0.6322, 0.4012], ["Ge", 0.7694, 0.6411, 0.5439], ["Ge", 0.302, 0.4718, 0.7236], ["Ge", 0.0599, 0.0217, 0.485], ["Ge", 0.0637, 0.0844, 0.9342], ["Ge", 0.6892, 0.0821, 0.7441], ["O", 0.731, 0.6915, 0.4403], ["O", 0.9912, 0.3972, 0.8866], ["O", 0.1729, 0.2901, 0.5435], ["Ge", 0.2031, 0.7383, 0.7266], ["O", 0.9175, 0.8922, 0.6465], ["O", 0.3481, 0.112, 0.6794], ["O", 0.5835, 0.3356, 0.6675], ["O", 0.5234, 0.7771, 0.4477], ["O", 0.8746, 0.3827, 0.9853], ["O", 0.2194, 0.2133, 0.4268], ["Ge", 0.254, 0.2345, 0.665], ["O", 0.5786, 0.5218, 0.4279], ["O", 0.7053, 0.8188, 0.691], ["O", 0.2418, 0.7867, 0.9366], ["O", 0.0442, 0.0155, 0.4344], ["O", 0.7786, 0.5053, 0.5729], ["O", 0.3657, 0.359, 0.9825], ["Ge", 0.0516, 0.1484, 0.716], ["Ge", 0.3981, 0.8662, 0.4586], ["Ge", 0.1474, 0.6579, 0.9369], ["O", 0.5554, 0.386, 0.8484], ["O", 0.4961, 0.7296, 0.955], ["O", 0.5181, 0.713, 0.7347], ["Ge", 0.898, 0.4031, 0.586], ["O", 0.9512, 0.9807, 0.9214], ["O", 0.7559, 0.7597, 0.5787], ["Ge", 0.5864, 0.2514, 0.5341], ["O", 0.7488, 0.0014, 0.5473], ["O", 0.4389, 0.1865, 0.884], ["O", 0.6559, 0.0549, 0.8921], ["O", 0.1894, 0.9319, 0.6504], ["Ge", 0.5803, 0.6354, 0.4663], ["O", 0.5649, 0.9782, 0.7407], ["O", 0.7652, 0.0739, 0.6978], ["O", 0.7409, 0.0314, 0.9585], ["O", 0.6928, 0.9793, 0.6258], ["O", 0.6247, 0.1275, 0.4061], ["O", 0.1931, 0.0323, 0.9596], ["O", 0.0145, 0.214, 0.9595], ["O", 0.8013, 0.2708, 0.436], ["Ge", 0.3183, 0.9538, 0.6817], ["O", 0.8745, 0.8657, 0.4069], ["Ge", 0.6823, 0.9029, 0.581], ["O", 0.9524, 0.2213, 0.7492], ["Ge", 0.2966, 0.2199, 0.5701], ["O", 0.4278, 0.9438, 0.9074], ["Ge", 0.5144, 0.0786, 0.9144], ["O", 0.0598, 0.8825, 0.5081], ["O", 0.3845, 0.3796, 0.4007], ["O", 0.0413, 0.4777, 0.5847], ["Ge", 0.4079, 0.4475, 0.5124], ["O", 0.6394, 0.6076, 0.8846], ["O", 0.2755, 0.8827, 0.7258], ["O", 0.0747, 0.7459, 0.6954], ["O", 0.1627, 0.706, 0.7738], ["O", 0.7982, 0.4662, 0.8332], ["Ge", 0.7779, 0.9421, 0.6673], ["Ge", 0.2993, 0.5694, 0.8723], ["O", 0.1488, 0.6086, 0.888], ["Ge", 0.0514, 0.8902, 0.6746], ["O", 0.6384, 0.2489, 0.5871], ["Ge", 0.68, 0.3242, 0.628], ["O", 0.2909, 0.5437, 0.8222], ["O", 0.1119, 0.5215, 0.5057], ["O", 0.3216, 0.0612, 0.5686], ["O", 0.687, 0.4935, 0.7294], ["Ge", 0.8721, 0.2751, 0.482], ["O", 0.4321, 0.583, 0.4853], ["Ge", 0.0166, 0.2529, 0.8664], ["O", 0.2691, 0.8062, 0.4347], ["O", 0.9038, 0.6631, 0.5161]]}, "structure_after_r2scan": {"lattice_angstrom": [[10.88, 0.0, 0.0], [0.0, 10.88, 0.0], [0.0, 0.0, 34.344]], "sites_fractional": [["Si", 0.9749, 0.9686, 0.3961], ["Si", 0.2769, 0.279, 0.3923], ["Si", 0.0209, 0.5416, 0.397], ["Si", 0.234, 0.7418, 0.3957], ["Si", 0.515, 0.0328, 0.3961], ["Si", 0.7332, 0.2255, 0.3968], ["Si", 0.4911, 0.478, 0.3948], ["Si", 0.766, 0.7607, 0.4025], ["Si", 0.1207, 0.3839, 0.3577], ["Si", 0.3773, 0.1314, 0.3531], ["Si", 0.1235, 0.8761, 0.3551], ["Si", 0.3812, 0.6296, 0.3584], ["Si", 0.6318, 0.3714, 0.3557], ["Si", 0.8749, 0.1196, 0.357], ["Si", 0.6241, 0.8747, 0.3606], ["Si", 0.8715, 0.6317, 0.3558], ["Si", 0.0001, 0.2506, 0.3186], ["Si", 0.2502, 0.0015, 0.3168], ["Si", 0.9996, 0.7507, 0.3162], ["Si", 0.2516, 0.505, 0.3182], ["Si", 0.5049, 0.2531, 0.3154], ["Si", 0.7476, 0.9966, 0.3181], ["Si", 0.5029, 0.7531, 0.3183], ["Si", 0.7523, 0.5007, 0.3171], ["Si", 0.125, 0.125, 0.2772], ["Si", 0.375, 0.375, 0.2772], ["Si", 0.125, 0.625, 0.2772], ["Si", 0.375, 0.875, 0.2772], ["Si", 0.625, 0.125, 0.2772], ["Si", 0.875, 0.375, 0.2772], ["Si", 0.625, 0.625, 0.2772], ["Si", 0.875, 0.875, 0.2772], ["Si", 0.0, 0.0, 0.2376], ["Si", 0.25, 0.25, 0.2376], ["Si", 0.0, 0.5, 0.2376], ["Si", 0.25, 0.75, 0.2376], ["Si", 0.5, 0.0, 0.2376], ["Si", 0.75, 0.25, 0.2376], ["Si", 0.5, 0.5, 0.2376], ["Si", 0.75, 0.75, 0.2376], ["Si", 0.125, 0.375, 0.198], ["Si", 0.375, 0.125, 0.198], ["Si", 0.125, 0.875, 0.198], ["Si", 0.375, 0.625, 0.198], ["Si", 0.625, 0.375, 0.198], ["Si", 0.875, 0.125, 0.198], ["Si", 0.625, 0.875, 0.198], ["Si", 0.875, 0.625, 0.198], ["Si", 0.0, 0.25, 0.1584], ["Si", 0.25, 0.0, 0.1584], ["Si", 0.0, 0.75, 0.1584], ["Si", 0.25, 0.5, 0.1584], ["Si", 0.5, 0.25, 0.1584], ["Si", 0.75, 0.0, 0.1584], ["Si", 0.5, 0.75, 0.1584], ["Si", 0.75, 0.5, 0.1584], ["Si", 0.125, 0.125, 0.1188], ["Si", 0.375, 0.375, 0.1188], ["Si", 0.125, 0.625, 0.1188], ["Si", 0.375, 0.875, 0.1188], ["Si", 0.625, 0.125, 0.1188], ["Si", 0.875, 0.375, 0.1188], ["Si", 0.625, 0.625, 0.1188], ["Si", 0.875, 0.875, 0.1188], ["Si", 0.0013, 0.0013, 0.0795], ["Si", 0.246, 0.2541, 0.0802], ["Si", 0.0024, 0.4994, 0.08], ["Si", 0.2525, 0.7447, 0.0794], ["Si", 0.5025, 0.0007, 0.0787], ["Si", 0.7443, 0.2522, 0.0776], ["Si", 0.5045, 0.497, 0.077], ["Si", 0.7485, 0.7481, 0.0798], ["Si", 0.1219, 0.3728, 0.0397], ["Si", 0.3559, 0.1142, 0.0443], ["Si", 0.1256, 0.8697, 0.0416], ["Si", 0.3756, 0.6199, 0.0384], ["Si", 0.6241, 0.3744, 0.0328], ["Si", 0.8727, 0.1256, 0.0408], ["Si", 0.6258, 0.8724, 0.0395], ["Si", 0.8744, 0.6207, 0.0419], ["Si", 0.9719, 0.2722, 0.0019], ["Si", 0.2578, 0.98, 0.0013], ["Si", 0.9808, 0.7619, 0.0044], ["Si", 0.2724, 0.4671, 0.0014], ["Si", 0.5042, 0.2979, 0.9785], ["Si", 0.7761, 0.9745, 0.0032], ["Si", 0.4733, 0.7762, 0.0021], ["Si", 0.7781, 0.4895, 0.9973], ["O", 0.0268, 0.3105, 0.4695], ["Ge", 0.1789, 0.2618, 0.4768], ["Ge", 0.1472, 0.4588, 0.551], ["Ge", 0.5814, 0.8083, 0.7051], ["O", 0.6316, 0.6613, 0.5141], ["O", 0.1926, 0.0981, 0.7544], ["O", 0.2731, 0.2624, 0.6208], ["O", 0.0368, 0.5396, 0.8181], ["Ge", 0.4351, 0.0043, 0.5407], ["Ge", 0.0275, 0.8784, 0.5605], ["O", 0.8435, 0.4311, 0.4997], ["O", 0.8102, 0.3755, 0.6308], ["O", 0.7477, 0.8041, 0.9282], ["O", 0.2993, 0.3627, 0.4833], ["O", 0.0175, 0.7018, 0.962], ["Ge", 0.3993, 0.7985, 0.9225], ["O", 0.7389, 0.2242, 0.514], ["O", 0.7663, 0.0109, 0.7886], ["O", 0.2046, 0.5256, 0.9638], ["O", 0.3096, 0.5652, 0.7032], ["O", 0.9158, 0.1165, 0.4966], ["O", 0.5587, 0.3659, 0.9395], ["O", 0.4327, 0.002, 0.4337], ["O", 0.3283, 0.2986, 0.6973], ["O", 0.4975, 0.1502, 0.9675], ["O", 0.5542, 0.3963, 0.5091], ["Ge", 0.5945, 0.5435, 0.7524], ["O", 0.7475, 0.5643, 0.9576], ["O", 0.8725, 0.173, 0.8527], ["Ge", 0.1748, 0.5387, 0.7938], ["O", 0.1148, 0.1592, 0.6741], ["O", 0.0178, 0.0099, 0.8137], ["Ge", 0.7836, 0.9584, 0.9136], ["O", 0.4808, 0.8341, 0.6656], ["Ge", 0.6632, 0.5071, 0.8432], ["O", 0.1005, 0.2582, 0.8201], ["Ge", 0.0773, 0.1366, 0.7882], ["O", 0.1155, 0.1445, 0.8921], ["O", 0.181, 0.1118, 0.4967], ["O", 0.8813, 0.8694, 0.9974], ["O", 0.6488, 0.1934, 0.7466], ["O", 0.9137, 0.2654, 0.5642], ["O", 0.5171, 0.9078, 0.5725], ["O", 0.3643, 0.9034, 0.5075], ["O", 0.9508, 0.5398, 0.4378], ["O", 0.3787, 0.8929, 0.9956], ["Ge", 0.6244, 0.3175, 0.716], ["Ge", 0.7676, 0.6534, 0.915], ["O", 0.2972, 0.5139, 0.5534], ["O", 0.4014, 0.7087, 0.8803], ["O", 0.0475, 0.933, 0.7104], ["Ge", 0.4836, 0.3487, 0.8939], ["O", 0.4172, 0.3072, 0.5549], ["O", 0.6047, 0.5783, 0.8012], ["O", 0.4854, 0.4168, 0.7414], ["O", 0.8236, 0.9182, 0.8635], ["Ge", 0.863, 0.0262, 0.8291], ["O", 0.9625, 0.0269, 0.5691], ["Ge", 0.8483, 0.1248, 0.5471], ["O", 0.5158, 0.1194, 0.5168], ["O", 0.2142, 0.4133, 0.7634], ["O", 0.3572, 0.4468, 0.8965], ["O", 0.909, 0.6206, 0.8918], ["Ge", 0.9458, 0.505, 0.8582], ["Ge", 0.9527, 0.5419, 0.4887], ["O", 0.1374, 0.6316, 0.4037], ["Ge", 0.763, 0.6497, 0.5416], ["Ge", 0.3241, 0.4241, 0.7264], ["Ge", 0.0502, 0.0279, 0.4849], ["Ge", 0.0642, 0.0829, 0.936], ["Ge", 0.7082, 0.0426, 0.7425], ["O", 0.7234, 0.6941, 0.4409], ["O", 0.0006, 0.3798, 0.885], ["O", 0.1636, 0.2938, 0.5476], ["Ge", 0.2178, 0.6899, 0.7183], ["O", 0.9348, 0.8662, 0.6428], ["O", 0.3637, 0.0629, 0.6753], ["O", 0.6011, 0.2837, 0.6686], ["O", 0.5102, 0.7729, 0.4459], ["O", 0.8766, 0.3797, 0.9877], ["O", 0.2169, 0.2123, 0.4285], ["Ge", 0.2707, 0.1902, 0.665], ["O", 0.5735, 0.5171, 0.4309], ["O", 0.7283, 0.7828, 0.6861], ["O", 0.2505, 0.7793, 0.9425], ["O", 0.0404, 0.0223, 0.4341], ["O", 0.7746, 0.5171, 0.5702], ["O", 0.3668, 0.3562, 0.9878], ["Ge", 0.0744, 0.0884, 0.7173], ["Ge", 0.3925, 0.8682, 0.4596], ["Ge", 0.1513, 0.6547, 0.939], ["O", 0.572, 0.3795, 0.853], ["O", 0.5016, 0.7345, 0.957], ["O", 0.5404, 0.6741, 0.7301], ["Ge", 0.8841, 0.4069, 0.5867], ["O", 0.9461, 0.9825, 0.9271], ["O", 0.7549, 0.7705, 0.576], ["Ge", 0.5815, 0.2595, 0.5356], ["O", 0.7284, 0.0168, 0.5474], ["O", 0.4399, 0.1952, 0.8908], ["O", 0.6538, 0.0498, 0.8954], ["O", 0.208, 0.8861, 0.6433], ["Ge", 0.5684, 0.6359, 0.4675], ["O", 0.5857, 0.9374, 0.7358], ["O", 0.8038, 0.0278, 0.701], ["O", 0.7332, 0.0223, 0.9614], ["O", 0.7022, 0.9676, 0.6276], ["O", 0.6235, 0.1291, 0.4081], ["O", 0.1925, 0.0261, 0.9616], ["O", 0.0256, 0.2142, 0.9624], ["O", 0.8012, 0.2773, 0.4344], ["Ge", 0.3385, 0.9048, 0.6737], ["O", 0.8727, 0.8664, 0.4088], ["Ge", 0.676, 0.91, 0.5805], ["O", 0.9696, 0.1638, 0.7488], ["Ge", 0.2913, 0.226, 0.5716], ["O", 0.4213, 0.953, 0.9142], ["Ge", 0.5163, 0.0827, 0.919], ["O", 0.047, 0.8883, 0.5074], ["O", 0.3828, 0.3783, 0.4033], ["O", 0.0305, 0.4815, 0.5859], ["Ge", 0.3975, 0.451, 0.5148], ["O", 0.6512, 0.6071, 0.8826], ["O", 0.2979, 0.8297, 0.7177], ["O", 0.0943, 0.6964, 0.6855], ["O", 0.1661, 0.671, 0.7655], ["O", 0.8118, 0.4596, 0.8336], ["Ge", 0.7958, 0.9131, 0.6643], ["Ge", 0.3085, 0.5793, 0.8728], ["O", 0.1575, 0.6085, 0.8901], ["Ge", 0.0711, 0.8458, 0.6681], ["O", 0.6415, 0.2539, 0.5839], ["Ge", 0.6424, 0.3738, 0.6219], ["O", 0.3045, 0.5512, 0.8234], ["O", 0.1002, 0.5238, 0.5066], ["O", 0.3141, 0.067, 0.5691], ["O", 0.7083, 0.4501, 0.7312], ["Ge", 0.8647, 0.2802, 0.4818], ["O", 0.4208, 0.5865, 0.487], ["Ge", 0.0179, 0.2353, 0.8639], ["O", 0.2598, 0.8131, 0.4362], ["O", 0.895, 0.6723, 0.5127]]}, "definitions": "The barrier for holes is the channel's valence edge less the insulator's, and that for electrons is the insulator's conduction edge less the channel's. By our own rule, the glass's valence edge passes over one filled level for every 20 anions, which in oxides usually puts it 0.2 to 0.7 eV under the highest, and with nitrogen can put it further. Its conduction edge passes over up to as many empty levels that are spread over fewer than ten atoms.", "notes_on_the_results": {"why_null": "Most of this design's stacks have no gap, so charge can cross their interfaces and pin the line-up. The mean barriers are left null, as are those of each stack with no gap."}, "run_times": ["r²SCAN and HSE06 on the channel's crystal in our DFT code (8 atoms): 26 s on 16 vCPUs (Intel Xeon).", "melt, quench and vibrations of the glass with PET-MAD, 6 runs (114 atoms): 2,234 to 2,953 s each on 4 vCPUs (AMD EPYC).", "r²SCAN relaxation of the glass in our DFT code, 6 runs (114 atoms): 148 to 634 s each on 16 vCPUs (AMD EPYC, Intel Xeon).", "levels of the glass in our DFT code, once with HSE06 and twice with dielectric-dependent PBE0, 6 runs (114 atoms): 408 to 4,064 s each on 16 vCPUs (AMD EPYC, Intel Xeon).", "melt and quench of the insulator on the channel with PET-MAD, 10 runs (230 atoms): 633 to 1,561 s each on 16 vCPUs (AMD EPYC, Intel Xeon).", "r²SCAN relaxation of the stack in our DFT code, 10 runs (230 atoms): 151 to 324 s each on 16 vCPUs (AMD EPYC)."]}